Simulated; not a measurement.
{"formula": "Ag2Ga2TeS3", "space_group": "C2", "property": "point defect", "of": {"defect": "S vacancy", "site": ["S", "4c", 0.2492, 0.7123, 0.7033]}, "method": {"name": "DD-RSH-CAM supercell at one k-point, with the atoms held where r²SCAN left them after a search in PBEsol, and corrected for its size", "program": "VASP 6.6.1, with our DFT code for the band gap and the permittivities, and pydefect 0.10.1 for the correction", "known_error": "Seven anion vacancies' levels were 0.2 eV from measured ones on average."}, "notes": ["VASP then ran DD-RSH-CAM on six of the defect's structures and on the perfect cell, with the atoms held. Those are the states that were stable in r²SCAN or might become so, and the hybrid hasn't tested any other charge. The valence-band top is the perfect cell's highest level, moved by r²SCAN's step from its k-point to the true top, and the gap of 2.3 eV is DD-RSH-CAM's by our DFT code. These values leave out spin–orbit coupling, which narrows the ground state's gap by 0.02 eV. DD-RSH-CAM's share of exact exchange falls from 100% at short range to 14% at long range, which is the inverse of the crystal's electronic permittivity, and is half way between at 0.4 Å.", "Only the nearest neighbours are listed, so longer bonds may be left out.", "The remaining notes are on the crystal's structure and ground state.", "r²SCAN puts Cu's and Ag's filled d levels too high, so such a compound's gap is typically 0.6 to 1.1 eV too narrow, and can close."], "caution": "Some of these results are doubtful; see the notes after them.", "structure": {"cell": {"a": 12.124, "b": 5.797, "c": 6.044, "beta": 117.53}, "sites": [["Ag", "4c", 0.143, 0, 0.8735], ["Ga", "4c", 0.1292, 0.4557, 0.3928], ["Te", "2a", 0, 0.703, 0], ["S", "2b", 0, 0.2462, 0.5], ["S", "4c", 0.2492, 0.7123, 0.7033]], "relaxed_in": "r²SCAN", "starting_structure": "a calculated one, made by putting other elements into a structure from the Materials Project or the Crystallography Open Database and relaxing it with the learned potential PET-OMat"}, "values": {"host_band_gap_eV": 2.33, "stable_charges": [2, 0, -1, -2], "further_charges_may_be_stable": true, "transition_levels": [{"charges": "+2/0", "above_valence_band_eV": 1.0, "below_conduction_band_eV": 1.33}, {"charges": "0/-1", "above_valence_band_eV": 1.85, "below_conduction_band_eV": 0.47}, {"charges": "-1/-2", "above_valence_band_eV": 2.24, "below_conduction_band_eV": 0.08}]}, "ground_state": {"method": "r²SCAN", "program": "our DFT code", "energy_above_hull_meV_per_atom": 25, "magnetic_order": "none"}, "notes_on_the_results": {"notes": ["Charges from +2 to −2 were calculated, in a supercell of 48 atoms whose images lie 10.7 Å apart. There, at one mean-value k-point, away from Γ, VASP relaxed 14 defect structures with PBEsol, and then, with r²SCAN, the best at each charge that the defect held. A relaxation stops, often at its first step in the second functional, once it is predicted to gain under 4 meV more in the first or 8 meV in the second, and that gain is counted. One that runs out of steps may have up to 50 meV left. The size correction (after Kumagai and Oba) uses a static permittivity of 9.7 to 10.4 by axis. Of two sites it is on the one that is lowest at a charge of +2, by 0.23 eV in PBEsol. Its other charges were started only there, and on another site its levels may differ.", "As the Fermi level rises through the gap, the defect's charge seems to go from +2 to 0, then −1, then −2. (+2/0) lies 1.00 eV above the valence-band top and 1.33 eV below the conduction-band bottom. It takes more than one electron at once (negative U), and there the charge +1 lies 0.71 eV higher. (0/−1) lies 1.85 eV above the valence-band top and 0.47 eV below the conduction-band bottom. (−1/−2) lies 2.24 eV above the valence-band top and 0.08 eV below the conduction-band bottom.", "Counting from the valence-band top, the study from r²SCAN's energies, in HSE06's gap of 1.9 eV, has (+2/0) at 0.66 eV; (0/−1) at 1.48 eV; (−1/−2) at 1.91 eV. That puts (+2/0) 1.26 eV, (0/−1) 0.43 eV and (−1/−2) 0.01 eV below HSE06's conduction-band bottom.", "At a charge of +2, its 2 nearest Ga (at first 2.30 Å away) move about 0.9 Å outwards, and its 2 nearest Ag (at first 2.59 Å away) move by 0.6 to 0.8 Å outwards. At a charge of 0, one Ag atom nearby moves 1.4 Å towards the site, and then has 1 S at 2.68 Å, 1 Ag at 2.70 Å, 2 Ga at 2.71 Å and 1 Te at 2.96 Å, while one other Ag atom moves 0.8 Å towards the site. At a charge of −1, with one unpaired electron and 53% of the atoms' spin on two Ga and one Te, one Ag atom nearby moves 1.4 Å towards the site, and then has 1 Ag at 2.66 Å, 2 Ga at 2.71 to 2.77 Å, 1 Te at 2.76 Å and 1 S at 3.12 Å, while one other Ag atom moves 1.3 Å towards the site. At a charge of −2, one Ag atom nearby moves 1.3 Å towards the site, and then has 2 Ga at 2.66 to 2.71 Å, 1 Ag at 2.67 Å, 1 Te at 2.77 Å and 1 S at 3.14 Å, while one other Ag atom moves 1.3 Å towards the site.", "That near the conduction-band bottom, and at so high a charge, (−1/−2) may not lie in the gap at all, given the error of the correction for the cell's size.", "The study in r²SCAN has these doubts, which the hybrid hasn't tested. A separate search, for the crystal's doping limits, found this defect lower, with a formation energy at the valence-band top of 4.55 eV at a charge of −2, though perhaps on another site. So a stable charge or a level may be missing or wrong here."]}, "run_times": {"this_property": ["Our DFT code, r²SCAN DFPT permittivity and Born charges with their ground state (8 atoms, 120 k-points, 8×8×8 k-mesh for the density and further k-points of its own for the field's response): 1.8 min on 16 vCPUs (AMD EPYC).", "Our DFT code, RPA@r²SCAN dielectric matrix at one q-point with its ground state (8 atoms, 4 k-points, 786 empty bands, 150 eV screening cutoff): 9 s on 16 vCPUs (AMD EPYC).", "Our DFT code, DD-RSH-CAM single point (8 atoms, 75 k-points): 92 s on 16 vCPUs (AMD EPYC).", "Our DFT code, DD-RSH-CAM's screened stand-in single point with band energies (8 atoms, 75 k-points, bands at 3 k-points): 2.9 min on 16 vCPUs (Intel Xeon).", "Our DFT code, r²SCAN single point (8 atoms, 60 k-points): 7 s on 4 vCPUs (Intel Xeon).", "Our DFT code, HSE06 single point with band energies (8 atoms, 75 k-points, bands at 3 k-points): 1.9 min on 16 vCPUs (Intel Xeon).", "Our DFT code, r²SCAN single point with band energies (8 atoms, 5×5×5 k-mesh, bands at 4 k-points): 16 s on 4 vCPUs (Intel Xeon).", "Our DFT code, r²SCAN DFPT Γ-point phonons, permittivity and Born charges with their ground state (8 atoms, 120 k-points, 8×8×8 k-mesh for the density and further k-points of its own for the field's response): 99 s on 16 vCPUs (AMD EPYC).", "pydefect, finite-size charge corrections, 28 runs: 1 to 4 s each on 4 vCPUs, summing to 79 s.", "Its runs, timed or not, include those on the perfect crystal, and the semilocal search for the defect's structures."]}}